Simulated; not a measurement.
{"formula": "MnH2CPO6", "space_group": "C2/m", "property": "effective masses", "method": {"name": "r²SCAN+U without spin–orbit coupling or phonons, as the bare bands' conductivity masses, averaged over each edge's carriers at 300 K", "program": "The DFT code and BoltzTraP2 26.3.1"}, "notes": ["A carrier's mass is the harmonic mean over directions.", "The distance to the next band is the least at one k-point, among the states within 0.1 eV of the edge.", "The moments are held in their order, which a real crystal may have lost at 300 K. Another order, even of nearly the same energy, can halve or double a heavy mass.", "Values are capped at 50 mₑ. A heavier mass is only rough, and the interpolation's noise can make it far too light.", "These masses can depend strongly on the U, and with the same U two codes differed by a quarter in one of our tests. Real carriers in such a crystal may hop as small polarons, which are left out.", "The remaining notes are on the crystal's structure and ground state.", "In our tests on oxides of divalent Mn or Ni, the gap in r²SCAN with a U was mostly too narrow, by up to 1.8 eV.", "r²SCAN+U can choose the wrong magnetic order, or give one to a crystal that really has none."], "caution": "Some of these results are doubtful; see the notes after them.", "structure": {"cell": {"a": 5.999, "b": 15.053, "c": 5.517, "beta": 111.87}, "sites": [["Mn", "4g", 0, 0.1922, 0], ["H", "8j", 0.2213, 0.4049, 0.3228], ["C", "4i", 0.103, 0, 0.9478], ["P", "4h", 0, 0.329, 0.5], ["O", "8j", 0.1114, 0.2758, 0.7503], ["O", "8j", 0.1787, 0.0744, 0.9106], ["O", "8j", 0.2084, 0.39, 0.4926]], "relaxed_in": "r²SCAN+U (U = 1.7 eV on Mn)", "starting_structure": "a measured one from the Crystallography Open Database"}, "values": {"electron_mass_mₑ": 27, "electron_masses_by_direction_mₑ": {"at 2° from a": 12, "along b": "over 50", "at 2° from the normal to the ab plane": "over 50"}, "electron_density_of_states_mass_mₑ": 20, "effective_density_of_conduction_states_at_300_K_per_cm3": 2.3e+21, "distance_to_the_next_conduction_band_of_its_spin_eV": 0.0, "hole_mass_mₑ": 28, "hole_masses_by_direction_mₑ": {"along a": 13, "along b": "over 50", "normal to the ab plane": "over 50"}, "hole_density_of_states_mass_mₑ": 17, "effective_density_of_valence_states_at_300_K_per_cm3": 1.7e+21, "distance_to_the_next_valence_band_of_its_spin_eV": 0.0}, "ground_state": {"method": "r²SCAN+U", "program": "dft", "energy_above_hull_meV_per_atom": 25, "magnetic_order": "antiferromagnetic"}, "notes_on_the_results": {"notes": ["Electrons: 11.7 mₑ at 2° from a, 55 along b and 120 at 2° from the normal to the ab plane, with a harmonic mean of 26.9. Their density-of-states mass, with all bands and valleys, is 20.3 mₑ. At the edge's own wavevector, the next band of its spin lies 0.01 eV higher. Among the states within 0.1 eV of the edge, that vertical distance falls to zero.", "Holes: 12.8 mₑ along a, 51 along b and 110 normal to the ab plane, with a harmonic mean of 28.1. Their density-of-states mass, with all bands and valleys, is 16.9 mₑ. At the edge's own wavevector, the next band of its spin lies 0.12 eV lower. Among the states within 0.1 eV of the edge, that vertical distance falls to zero.", "The magnetic cell is twice as large as the crystal's primitive cell. That folds the bands, so the next band can be the same one, brought from another wavevector."], "on_the_method": {"known_error": "We have no test on magnets or on bands as narrow as its electrons' and holes', whose masses depend strongly on the functional and the U, and whose real carriers often hop as small polarons."}}, "run_times": {"this_property": ["r²SCAN+U single point with band energies, 5 runs (44 atoms, 96 k-points, spin-polarised): from 24 s (bands at 2 k-points) to 2.4 min (bands at 320 k-points) on 16 vCPUs (AMD EPYC), summing to 7.1 min.", "BoltzTraP2, band interpolation and Boltzmann transport (44 atoms, 12 bands, 198 irreducible k-points): 4 s on 4 vCPUs (Intel Xeon).", "Together these used 1.9 vCPU-hours."]}}